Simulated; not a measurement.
{"formula": "BaV2(P2O7)2", "space_group": "P-1", "property": "vacancy", "of": {"defect": "V vacancy", "charge": 0}, "method": {"name": "r²SCAN+U (U = 1 eV on V) supercell, relaxed in a fixed cell", "program": "dft", "known_error": ""}, "notes": ["Only the neutral defect was calculated, though in a crystal with a gap a charged one may cost less.", "The remaining notes are on the crystal's structure and ground state.", "In our tests on oxides, the gap in r²SCAN with a U missed measured ones by 0.5 eV on average, and was about as often too wide as too narrow.", "r²SCAN+U can choose the wrong magnetic order, or give one to a crystal that really has none."], "caution": "The crystal's structure or ground state is in some doubt; see the notes after the results.", "structure": {"cell": {"a": 6.158, "b": 6.31, "c": 7.912, "alpha": 96.44, "beta": 101.26, "gamma": 105.72}, "sites": [["Ba", "1a", 0, 0, 0], ["V", "2i", 0.3789, 0.6946, 0.2296], ["P", "2i", 0.1854, 0.47, 0.8096], ["P", "2i", 0.4792, 0.2468, 0.3341], ["O", "2i", 0.0628, 0.6764, 0.2612], ["O", "2i", 0.2176, 0.6462, 0.9674], ["O", "2i", 0.261, 0.601, 0.6589], ["O", "2i", 0.3108, 0.3609, 0.2429], ["O", "2i", 0.3355, 0.3144, 0.8463], ["O", "2i", 0.4327, 0.0233, 0.2175], ["O", "2i", 0.472, 0.2314, 0.521]], "relaxed_in": "r²SCAN+U (U = 1 eV on V)", "starting_structure": "a calculated one from the Materials Project"}, "values": {"formation_energy_with_its_atom_put_in_its_element_eV": null, "element_as": null, "change_of_net_moment_muB": null}, "ground_state": {"method": "r²SCAN+U", "program": "dft", "energy_above_hull_meV_per_atom": 0, "magnetic_order": "ferromagnetic", "kind_of_order_is_decided_in_this_method": false}, "notes_on_the_results": {"notes": ["Its energy isn't settled. It changes how the orbitals are filled over 5.1 Å away, so the supercell has left the crystal's state. In a supercell of 105 atoms that repeats every 10.9 Å, the calculation gave 8.86 eV for the vacancy, against V's fitted energy. The cell's net moment changed by −5.00 μB. A lone vacancy's energy in this crystal may be very different, so nothing here counts as a value. A learned potential (PET-OMat) gave DFT its first guess. Five further starting structures for DFT had a new bond or two between the vacancy's anions, or one anion moved into the empty site. One of the first kind gave the lowest form, though those anions moved apart again.", "The remaining notes are on the crystal's structure and ground state.", "The magnetic order is undecided, since the lowest states are too close to rank with confidence.", "The gap depends on the order: in r²SCAN+U and on the same k-points, another state, with opposed spins and no net moment, has a gap that is 0.18 eV wider."]}, "run_times": {"this_property": ["The learned potential PET-OMat, relaxations of a supercell with a vacancy (104 atoms, 1 defect position): 3.7 min on 16 vCPUs (Intel Xeon).", "r²SCAN+U relaxation in a fixed cell, 23 runs (8 k-points, spin-polarised): from 6.4 min (104 atoms, 8 steps) to 34 min (104 atoms, 31 steps) on 16 vCPUs, summing to 6.2 h.", "r²SCAN+U single point, 5 runs (spin-polarised): from 11 s (21 atoms, 40 k-points) to 4.0 min (104 atoms, 12 k-points) on 16 vCPUs (Intel Xeon), summing to 11 min.", "Together these used 102 vCPU-hours.", "Its runs, timed or not, include those on the perfect crystal, but not any shared ones behind its element's energy."]}}